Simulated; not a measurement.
{"formula": "YBi", "space_group": "Fm-3m", "property": "vacancy", "of": {"defect": "Y vacancy", "charge": 0}, "method": {"name": "r²SCAN+rVV10 supercell, relaxed in a fixed cell", "program": "dft", "known_error": "In 25 pure metals the vacancy's energy was 0.3 eV from the measured one on average and up to 1.1 eV off; no alloy or metallic compound was checked, and of magnetic compounds only two oxides, whose O vacancies were 0.3 and 0.9 eV too high."}, "notes": ["It is in a supercell of 54 atoms that repeats every 13.3 Å.", "Its cell was run without spin, so no moment was looked for. The defect shifts the Fermi level of so small a cell, so the energy can lie 0.5 eV above a lone defect's.", "In the compound the chemical potential of Y is at most its element's, and wherever it is lower, the vacancy costs less by as much.", "The values leave out spin–orbit coupling."], "caution": "Some of these results are doubtful; see the notes after them.", "values": {"formation_energy_with_its_atom_put_in_its_element_eV": 4.35, "the_same_with_no_atom_moved_eV": 4.46, "element_as": "hcp Y (space group P6_3/mmc, ferromagnetic in r²SCAN+rVV10, unlike the real metal; the moments lower that metal by about 40 meV per Y atom)", "change_of_net_moment_muB": null}, "structure": {"cell": {"a": 6.293}, "sites": [["Y", "4a", 0, 0, 0], ["Bi", "4b", 0.5, 0.5, 0.5]], "relaxed_in": "r²SCAN+rVV10", "starting_structure": "a calculated one from the Materials Project"}, "ground_state": {"method": "r²SCAN+rVV10", "program": "dft", "energy_above_hull_meV_per_atom": 0, "magnetic_order": "none"}, "notes_on_the_results": {"notes": ["The energy with no atom moved is rough, since it adds the gain by relaxing as found on the relaxation's coarser k-points.", "Relaxing moves the nearest atoms: 6 Bi by 0.05 Å inwards.", "The final run's finer k-points lowered the vacancy's energy by 0.34 eV, which is included. A learned potential (PET-OMat) gave DFT its first guess, and found no other low minimum by pushing the atoms around this vacancy.", "The remaining notes are on the crystal's structure and ground state.", "Spin–orbit coupling takes the ground state's density of states at the Fermi level from 0.11 to 0.15 per eV per atom."]}, "run_times": {"this_property": ["The learned potential PET-OMat, relaxations of a supercell with a vacancy (53 atoms, 1 defect position): 31 s on 16 vCPUs (AMD EPYC).", "r²SCAN+rVV10 relaxation in a fixed cell, 2 runs (2×2×2 k-mesh, 4 steps): 15 s (53 atoms) and 18 s (54 atoms) on 16 vCPUs (AMD EPYC).", "r²SCAN+rVV10 single point, 2 runs (2 atoms): 4 s (6×6×6 k-mesh) and 6 s (15×15×15 k-mesh) on 4 vCPUs (AMD EPYC).", "r²SCAN+rVV10 single point, 2 runs (53 atoms): 13 s (2×2×2 k-mesh) and 50 s (5×5×5 k-mesh) on 16 vCPUs (AMD EPYC).", "Together these used 35 vCPU-minutes.", "Its runs, timed or not, include those on the perfect crystal, but not any shared ones behind its element's energy."]}}